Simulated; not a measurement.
{"property": "migration barrier of a dopant or an impurity", "host": "TiN", "host_structure": "rock-salt", "guest": "B", "defect": "interstitial B", "definition": "The highest point of the lowest path that was found on which the guest can travel without end in at least one direction, counted from the defect's lowest form (a form is a relaxed local minimum). As for diffusion in equilibrium, the path needn't pass through that form, though a guest that starts there has to get out of it first. The guest may take a host atom's site while that atom stays beside it (within 3.3 Å for the lowest form, unless the path has a lower one, and about 4.7 Å on the way). It leaves out the energy to form the defect, and any trapping at others.", "method": "Plane-wave PAW DFT in our DFT code, on the host's r²SCAN lattice, with the supercell fixed and all atoms free. Forms were relaxed from many starts and joined by climbing-image elastic bands, in r²SCAN at 420 eV, in 128 sites with 2×2×2 k-points. In all it took 20 relaxations and 28 bands in r²SCAN. r²SCAN's barrier is from single points on the deciding structures, at 520 eV with 4×4×4 k-points. It has no spin polarisation. There is no zero-point, thermal, spin–orbit or added dispersion term.", "known_errors": "r²SCAN missed 13 measured barriers of H, C, N and O in elemental metals by 0.18 eV on average (at worst 0.60 too high). No compound was checked. The search can miss a lower form or path. A second one, with other random starts and twice the effort, moved 3 of 97 barriers by over 0.1 eV. VASP, on the same structures, came within 0.02 eV of 18 r²SCAN barriers of closed-shell defects in hosts with a gap, on average, and 0.11 at worst.", "migration_barrier_eV": {"r2SCAN": 1.06}, "r2SCAN_barrier_is_for_travel": "in all three dimensions", "directions": {"about": "These are r²SCAN's as relaxed, and those by extent count from form A. Directions and planes are in the conventional cell, and stand for their equivalents, which together may span more dimensions than one path does. All but the lowest had a lighter search, and so are upper bounds.", "r2SCAN_barriers_by_extent_of_travel_eV": {"in all three dimensions": 1.0}}, "path": {"about": "Structures and energies here are r²SCAN's as relaxed, before the final single points, and energies count from form A. A letter stands for all of a form's copies by symmetry, and a hop may be taken either way. Up to five of the lowest forms are listed, with those on the path. Other atoms than those named may lie well off their sites.", "forms": {"A": {"r2SCAN_energy_eV": 0.0, "is": "B between the sites. Nearest to the guest are 3 N at 1.52 Å and 1 Ti at 1.95 Å."}, "B": {"r2SCAN_energy_eV": 0.05, "is": "B between the sites. Nearest to the guest are 4 N at 1.60 to 1.61 Å."}, "C": {"r2SCAN_energy_eV": 0.14, "is": "B on a site of N, with a displaced N atom 1.4 Å from it. Nearest to the guest are 1 N at 1.40 Å."}, "D": {"r2SCAN_energy_eV": 1.15, "is": "B 0.6 Å from a site of N, with a displaced N atom 1.3 Å from it. Nearest to the guest are 1 N at 1.28 Å and 1 Ti at 1.85 Å."}, "E": {"r2SCAN_energy_eV": 1.73, "is": "B on a site of N, with a displaced N atom 3.1 Å from it. Nearest to the guest are 6 Ti at 2.11 to 2.15 Å."}}, "hops": [{"hop": 1, "between": ["A", "A"], "largest_moves": "B by 1.8 Å", "r2SCAN_energies_along_it_eV": [0.0, 0.52, 1.0, 0.69, 0.38, 0.0], "is_the_highest": true}], "a_sequence_of_hops_that_repeats": [1], "at_the_highest_saddle": "Nearest to the guest are 2 N at 1.40 Å and 2 Ti at 1.95 Å."}, "r2SCAN_as_relaxed_by_sites_in_the_supercell_eV": {"128": 1.0}, "structures": {"about": "The cells are the host's r²SCAN ones. The atoms are those within 4.5 Å of the guest, in Å from it, as r²SCAN relaxed them. The saddle needn't lie beside the lowest form.", "space_group": "Fm-3m (225)", "conventional_cell_ang": [[4.233, 0.0, 0.0], [0.0, 4.233, 0.0], [0.0, 0.0, 4.233]], "supercell_ang": [[0.0, 8.465, 8.465], [8.465, 0.0, 8.465], [8.465, 8.465, 0.0]], "lowest_form": ["B 0.00 0.00 0.00", "N 0.75 -1.09 -0.75", "N -1.09 0.75 -0.75", "N 0.75 0.75 1.09", "Ti 1.13 1.13 -1.12", "Ti -1.43 -1.43 -0.88", "Ti 0.88 -1.43 1.43", "Ti -1.43 0.88 1.43", "N -1.31 -1.31 1.31", "N 0.87 0.87 -3.06", "N 3.06 0.87 -0.87", "N 0.87 3.06 -0.87", "Ti 2.97 -1.27 -0.84", "Ti -1.27 2.97 -0.84", "Ti 0.84 -1.28 -2.97", "Ti -1.28 0.84 -2.97", "Ti 2.97 0.84 1.28", "Ti 0.84 2.97 1.28", "N -1.28 -1.28 -2.95", "N 2.96 -1.28 1.28", "N -1.28 2.96 1.28", "Ti 0.84 0.84 3.40", "Ti 0.84 -3.40 -0.84", "Ti -3.40 0.84 -0.84", "N -3.44 0.84 1.28", "N 0.84 -3.44 1.28", "N -3.44 -1.28 -0.84", "N -1.28 -3.44 -0.84", "N -1.28 0.84 3.44", "N 0.84 -1.28 3.44", "Ti -1.29 -1.29 3.41", "Ti -1.30 -3.41 1.30", "Ti -3.41 -1.30 1.30", "Ti 3.02 3.02 -0.85", "Ti 3.02 0.85 -3.01", "Ti 0.85 3.02 -3.01", "N 2.95 2.95 1.27", "N 2.95 -1.27 -2.95", "N -1.27 2.95 -2.95"], "highest_saddle": ["B 0.00 0.00 0.00", "N -0.99 0.99 0.00", "N 0.99 -0.99 0.00", "Ti 1.38 1.38 0.00", "Ti -1.38 -1.38 0.00", "N 1.09 1.09 2.10", "N -1.09 -1.09 -2.10", "N 1.09 1.09 -2.10", "N -1.09 -1.09 2.10", "Ti -1.06 1.05 -2.19", "Ti 1.06 -1.06 -2.19", "Ti 1.06 -1.06 2.19", "Ti -1.06 1.06 2.19", "Ti -1.07 3.21 0.00", "Ti 3.21 -1.07 0.00", "Ti -3.21 1.06 0.00", "Ti 1.06 -3.21 0.00", "N 3.31 1.07 0.00", "N 1.07 3.31 0.00", "N -3.31 -1.07 0.00", "N -1.07 -3.31 0.00", "N -1.05 3.17 2.11", "N 3.17 -1.05 2.11", "N -3.17 1.05 -2.11", "N 1.05 -3.17 -2.11", "N -1.05 3.17 -2.11", "N 3.17 -1.05 -2.11", "N 1.05 -3.17 2.11", "N -3.17 1.05 2.11", "Ti 3.20 1.06 2.14", "Ti 1.06 3.20 2.14", "Ti -3.20 -1.06 -2.14", "Ti -1.06 -3.20 -2.14", "Ti 1.06 3.20 -2.14", "Ti 3.20 1.06 -2.14", "Ti -1.06 -3.20 2.14", "Ti -3.20 -1.06 2.14", "N 3.16 -3.17 0.00", "N -3.16 3.16 0.00", "Ti -1.07 -1.07 -4.22", "Ti 1.07 1.07 4.22", "Ti 1.07 1.07 -4.22", "Ti -1.07 -1.07 4.22", "N 1.05 -1.05 -4.24", "N -1.05 1.05 -4.24", "N 1.05 -1.05 4.24", "N -1.05 1.05 4.24"]}, "warnings_in_any_run_including_those_set_aside": {"cutoff_below_recommended": "The cutoff of 420 eV is below the recommended 500 eV.", "neb_end_point": "The first end point is at least 0.042 eV higher than another geometry on the same side of the energy maximum, so the barrier from this end point is underestimated.", "neb_electronic_states": "The barrier may be based on energies from two different electronic states."}, "run_times": ["a stretch of the search, which is many r²SCAN relaxations and elastic bands, in our DFT code, 4 runs (129 atoms): 1,903 to 6,408 s each on 16 vCPUs (AMD EPYC).", "r²SCAN single point, at the higher cutoff and on the finer mesh, in our DFT code, 5 runs (129 atoms): 327 to 435 s each on 16 vCPUs (AMD EPYC)."]}